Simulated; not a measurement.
{"property": "capture of carriers at a defect's level", "host": "silicon", "formula": "Si", "space_group": "Fd-3m", "defect": "a vacancy of Si next to an interstitial Cl", "symbol": "v_Si–Cl_i", "level": "(+2/+1)", "series": ["Capture at the levels of v_Si–Cl_i in silicon", "Capture at the (+2/+1) level of v_Si in silicon, alone and with a neighbouring defect", "Capture at the (+2/+1) level of Cl_i in silicon, alone and with a neighbouring defect"], "method": "Every value is calculated by DFT, and not measured, in our plane-wave PAW DFT code. Each is under its method's name: the screened hybrid HSE06; DD-r²SCAN, which is r²SCAN with a share of 1/ε∞ = 0.089 of unscreened exact exchange; the middle-range hybrid HISS; or plain r²SCAN, whose gap is too narrow. The cell has 216 sites, on r²SCAN's lattice, with a shifted 2×2×2 k-mesh and smooth cutoffs centred on 390 eV (HSE06 and HISS) and 360 eV (DD-r²SCAN and r²SCAN). Each charge's start came from a search of many sites, shapes and spins in r²SCAN and HSE06, on an earlier build. HSE06 relaxed those starts. To find two states that a downhill path joins, one charge's structure is then given the other charge and relaxed. Each method relaxed both states at those spins, and followed each along the line through the minima, with closed shells kept unpolarised. Lower electronic states were searched for at both minima's structures, and not at the other points. The points take a looser SCF tolerance than the default, which moved a test's energy by under 0.2 meV. Where the carrier leaves its orbital on the defect, the difference of the two curves is extended as a straight line. Levels have Kumagai and Oba's correction (Phys. Rev. B 89, 195205), and count from that method's own band edges. Cross-sections follow Alkauskas, Yan and Van de Walle (Phys. Rev. B 90, 075202), on each method's anharmonic curves. All take HSE06's electron–phonon coupling with the bands within 26 meV of the edge, uncorrected for the cell's charge, and a point charge's Sommerfeld factor at HSE06's harmonic mean mass. That analysis is by our own code. There is no spin–orbit coupling, dispersion term, vibrational entropy or narrowing of the gap by vibrations.", "lab_check": {"result": "This kind missed most of the marks that were set before it was compared with measurements. Only its levels passed. The figures are HSE06's, mostly for Si, Ge and GaN, and no gate oxide or silicon nitride was checked.", "levels": "Passed in HSE06 and DD-r²SCAN, and missed in the other two. 55 of 57 were found, and missed by 0.13 eV on average (10% of the gap), and by up to 0.67. DD-r²SCAN's missed by 0.13, HISS's by 0.18 and r²SCAN's by 0.28. Differences within a host missed by 0.14 eV, which is 90% of their mean size, though those over 0.2 eV had the right sign in 93% of pairs. The only three in oxides (Ga₂O₃ and ZnO) were all about 0.4 eV too shallow (34 to 71% of their depth). HSE06's gaps of GaN and AlN are 8% too narrow, and the other hybrids' 5 to 16% too wide. Oxides' gaps may be further off.", "relaxation_energies": "Missed. 20 were too large by 0.17 eV on average (53% of the measured mean), as an offset and not a factor, and the other hybrids' were larger still. In GaN about 0.07 eV of that comes from how the measured ones are defined. Changes within a host were good to 28%, and those over 0.1 eV had the right sign in 96% of pairs. Ten phonon energies were 37% too low, largely as they leave out the ions beyond the cell.", "light": "Missed. All 16 energies were too low, by 0.45 eV on average (17%; DD-r²SCAN's missed by 12% and HISS's by 11%) and by up to 1.3 in ZnO, though changes over 0.2 eV within a host all had the right sign. Ten widths in GaN were within 11% on average, but their order was unreliable.", "cross_sections": "Missed badly. 30 of 44 got a value. The 16 that release under three times their relaxation energy were off by a median factor of 10, and by up to 10⁵. The other 14 were off by a median factor of about 6,000, and by up to 10¹⁰ or more, nearly all too low, as were all 7 at attractive centres.", "barriers": "Missed. The cross-sections' own had a value for only 11, which missed by 0.02 eV on average, or as much as their size. Of the 16 classical barriers on the curves, 8 were under 0.1 eV, and the rest were 0.12 to 2.3 eV. So a high barrier or a small cross-section here doesn't show that the real capture is slow."}, "known_error": "A random sample, of 69 levels of 25 defects, was repeated in HSE06 in a cell about twice as large, at one k-point. In gaps over 2 eV the levels moved by 0.3% of the gap on average, the relaxation energies by 1.5% of their mean and the barriers by 5% of theirs. In narrower gaps those were 1.3%, 7% and 27%, the last mostly in a few cases. Cross-sections typically moved under twofold, but at worst by over 10⁵ (in Ge). By the later, fuller set of those repeats, about one in nine distances between the minima, and one in seven Huang–Rhys factors, moved by 10% or more. Searching 26 crossings in all coordinates changed their barriers by about 20% of their mean, and lowered 5 by over 0.1 eV. In a small cell, VASP's HSE06 repeated 172 sums of the two relaxation energies to 0.3% of their mean in the wider gaps, and to 0.5% in the narrower. In one more it ended in another electronic state, and was 55% higher. A barrier that rests on an extended curve is rough. Searching 61 defects again, with three times the random moves, found a lower state at 7 of their 183 stable charges (4%).", "definitions": "Q is the mass-weighted distance along the straight line from the higher charge's minimum (x = 0) to the lower's (x = 1). A charge's relaxation energy is its energy at the other's structure above its own minimum. Its phonon energy is from the cell's curvature along Q about that minimum, and its Huang–Rhys factor counts the phonons in its relaxation. A barrier on the curves is the least classical energy at which the two states meet, with the carrier at its band's edge. Tunnelling or a crossing off the line can make a real activation energy far lower, and a repulsive centre's field adds to it. Marcus's is (released − λ)²/4λ, for the mean relaxation energy λ, where the two are within twofold. A capture is inverted if it releases more than the final charge's relaxation energy. Light's energies are vertical ones, between the level and that band's edge. They're given where they lie in the gap and both charges keep the carrier on the defect, and don't show that it glows. A width is at half height, for a Gaussian. It takes one vibration along the line for all those in the cell, and so is narrower than they would give wherever soft and stiff ones both take part. A cross-section is for direct capture by many phonons alone, into one final structure, and is the coefficient over √(3kT/m), with the density-of-states mass. It leaves out capture through excited or hydrogen-like states, other vibrations, Auger capture and light, so a real one can be far larger. The carrier is taken to be in its band, though many oxides trap holes by themselves. A host's atom between the sites, with an empty site beside it, has sometimes just swung aside by about 1 Å, with its bonds whole. A small v is a vacancy.", "notes_with_values_in_HSE06_unless_they_name_another_method": ["Some of these results are doubtful; see the notes after them."], "band_gap_eV": {"HSE06": 1.14, "DD-r²SCAN": 1.15, "HISS": 1.42, "r²SCAN": 0.77}, "level_above_valence_band_eV": {"HSE06": 0.17, "DD-r²SCAN": 0.09, "HISS": 0.27, "r²SCAN": -0.06}, "distance_between_the_minima_u½Å": {"HSE06": 1.53, "DD-r²SCAN": 1.45, "HISS": 2.43, "r²SCAN": 1.17}, "longest_move_of_an_atom_Å": {"HSE06": 0.2, "DD-r²SCAN": 0.19, "HISS": 0.36, "r²SCAN": 0.15}, "states": [{"charge": 2, "net_spin_μB": 1, "structure_in_HSE06": "One Cl lies 0.30 Å from a 4-fold site of Si, with 4 Si at 2.43 to 2.96 Å.", "relaxation_energy_eV": {"HSE06": 0.09, "DD-r²SCAN": 0.08, "r²SCAN": 0.06}, "phonon_energy_meV": {"HSE06": 18, "DD-r²SCAN": 18, "HISS": 16, "r²SCAN": 18}, "Huang_Rhys_factor": {"HSE06": 5.1, "DD-r²SCAN": 4.6, "HISS": 9.8, "r²SCAN": 3.0}}, {"charge": 1, "net_spin_μB": 0, "structure_in_HSE06": "One Cl lies 0.51 Å from a 4-fold site of Si, with 2 Si at 2.34 Å.", "relaxation_energy_eV": {"HSE06": 0.07, "DD-r²SCAN": 0.07, "HISS": 0.17, "r²SCAN": 0.04}, "phonon_energy_meV": {"HSE06": 17, "DD-r²SCAN": 18, "HISS": 17, "r²SCAN": 17}, "Huang_Rhys_factor": {"HSE06": 4.2, "DD-r²SCAN": 4.1, "HISS": 9.7, "r²SCAN": 2.6}}], "electron_capture": {"reaction": "v_Si–Cl_i(+2) + e⁻ → v_Si–Cl_i(+1)", "centre": "attractive", "energy_released_eV": {"HSE06": 0.97, "DD-r²SCAN": 1.06, "HISS": 1.15, "r²SCAN": 0.84}, "barrier_on_the_curves_eV": {"HSE06": "not found, as the level stops moving", "DD-r²SCAN": "not found, as the level stops moving", "HISS": "not found, as the level stops moving", "r²SCAN": "not found, as the level stops moving"}, "Marcus's_barrier_eV": {"HSE06": 2.42, "DD-r²SCAN": "over 2.5", "HISS": 1.53, "r²SCAN": "over 2.5"}, "emitted_light_eV": {"HSE06": 0.9, "DD-r²SCAN": 0.99, "HISS": 0.98}, "its_width_at_0_K_eV": {"HSE06": 0.07, "DD-r²SCAN": 0.08, "HISS": 0.09}, "absorbed_light_that_frees_the_carrier_eV": {"HSE06": 1.06, "DD-r²SCAN": 1.14, "HISS": 1.3}, "no_cross_section": "The curves give none."}, "hole_capture": {"reaction": "v_Si–Cl_i(+1) + h⁺ → v_Si–Cl_i(+2)", "centre": "repulsive", "energy_released_eV": {"HSE06": 0.17, "DD-r²SCAN": 0.09, "HISS": 0.27, "r²SCAN": -0.06}, "barrier_rests_on_an_extended_curve_in": "HISS", "barrier_on_the_curves_eV": {"HSE06": 0.02, "DD-r²SCAN": 0.0, "HISS": 0.02, "r²SCAN": 0.07}, "Marcus's_barrier_eV": {"HSE06": 0.02, "DD-r²SCAN": 0.0, "HISS": 0.02, "r²SCAN": 0.07}, "emitted_light_eV": {"HSE06": 0.08, "HISS": 0.12}, "absorbed_light_that_frees_the_carrier_eV": {"HSE06": 0.24, "DD-r²SCAN": 0.16, "HISS": 0.44}, "direct_multiphonon_cross_section_at_300_K_cm²": {"HSE06": 1.2e-16, "r²SCAN": 1.5e-16}, "in_HSE06": {"coupling_eV_per_u½Å": 0.029, "coupling_taken_at": "v_Si–Cl_i(+1)", "Sommerfeld_factor_at_300_K": 0.042, "coefficient_at_300_K_cm³_per_s": 1.8e-09, "cross_section_cm²": {"150 K": 3.9e-17, "450 K": 1.7e-16}, "its_activation_energy_near_300_K_eV": 0.03}}, "agreement_between_methods": {"the_level_lies": {"in the gap's lower half": "HSE06, DD-r²SCAN and HISS", "outside the gap": "r²SCAN"}, "the_electron's_capture_is": {"inverted": "HSE06, DD-r²SCAN, HISS and r²SCAN"}, "the_hole's_capture_is": {"inverted": "HSE06, DD-r²SCAN and HISS", "not inverted": "r²SCAN"}, "range_of_λ_among_the_hybrids_as_percent_of_its_mean": 78}, "atoms_in_HSE06": {"bonds_and_near_distances_that_change_most_Å_from_+2_to_+1": ["Si2–Cl1 2.431 → 2.343", "Si1–Cl1 2.431 → 2.344", "Si9–Si5 2.369 → 2.350", "Si10–Si6 2.369 → 2.350", "Si11–Si7 2.368 → 2.350", "Si12–Si8 2.368 → 2.350"], "columns": "atom | place at x = 0, in Å from the defect's middle | move to x = 1, in Å | moments at x = 0 and 1, in μB", "nearest_atoms": ["Cl1 | 0.00 0.00 0.00 | 0.00 0.00 -0.20 | 0.06 0.00", "Si1 | -1.48 1.48 -1.23 | 0.01 -0.01 -0.04 | 0.05 0.00", "Si2 | 1.48 -1.48 -1.23 | -0.01 0.01 -0.04 | 0.05 0.00", "Si3 | 1.60 1.60 1.91 | -0.05 -0.05 -0.01 | 0.20 -0.41", "Si4 | -1.60 -1.60 1.91 | 0.05 0.05 -0.01 | 0.20 0.41", "Si5 | -0.04 2.75 3.07 | 0.02 0.00 0.01 | 0.02 -0.04", "Si6 | 2.75 -0.04 3.07 | 0.00 0.02 0.01 | 0.02 -0.04", "Si7 | -2.76 0.03 3.07 | 0.00 -0.02 0.01 | 0.02 0.04", "Si8 | 0.03 -2.76 3.07 | -0.02 0.00 0.01 | 0.02 0.04", "Si9 | 1.37 4.10 4.41 | -0.01 0.01 0.01 | 0.01 -0.03", "Si10 | 4.10 1.37 4.41 | 0.00 -0.01 0.01 | 0.01 -0.03", "Si11 | -4.11 -1.38 4.41 | 0.00 0.01 0.01 | 0.01 0.03", "Si12 | -1.38 -4.11 4.41 | 0.01 0.00 0.01 | 0.01 0.03"]}, "curves_in_HSE06": {"columns": "x | Q in u½Å | the cell's energy in eV above its own minimum, of v_Si–Cl_i(+2) | of v_Si–Cl_i(+1). Brackets mark a point that the curve leaves out, as one charge's electrons are changing their state there or before it, and a dash one that wasn't obtained.", "points": ["-5.28 | -8.10 | 2.589 | –", "-3.90 | -5.98 | 1.403 | (1.555)", "-2.59 | -3.97 | 0.608 | (0.782)", "-1.26 | -1.93 | 0.140 | (0.310)", "0.00 | 0.00 | 0.000 | 0.073", "0.25 | 0.38 | 0.006 | 0.043", "0.50 | 0.77 | 0.022 | 0.020", "0.75 | 1.15 | 0.050 | 0.005", "1.00 | 1.53 | 0.090 | 0.000", "2.32 | 3.56 | 0.500 | 0.163", "3.50 | 5.37 | 1.162 | 0.611", "4.75 | 7.29 | (1.984) | 1.379", "6.20 | 9.51 | – | 2.547"]}, "host_crystal": {"primitive_cell_Å": ["0.0000 2.7221 -2.7221", "-2.7221 -2.7221 0.0000", "0.0000 2.7221 2.7221"], "supercell_matrix": [[-3, -6, -3], [-3, 0, 3], [-3, 0, -3]], "nearest_image_Å": 16.3, "means_over_directions_in_HSE06": {"optical_permittivity": 11.22, "static_permittivity": 11.2}, "masses_of_one_band_and_valley_in_HSE06": {"electron": {"density_of_states": 0.32, "harmonic_mean": 0.26}, "hole": {"density_of_states": 0.57, "harmonic_mean": 0.22}}}, "notes_on_the_results": {"notes_with_values_in_HSE06_unless_they_name_another_method": ["v_Si–Cl_i(+1) has opposed moments, and may be a broken-symmetry stand-in for its true spin state.", "In HSE06, DD-r²SCAN, HISS and r²SCAN the level stops moving along the line before it reaches the conduction band. An excited state, which an extended curve may follow, or other motions could still take it there, so this doesn't show that electrons are captured slowly.", "In HISS an atom ended over 0.25 Å from its start, so the values are for another structure than HSE06's.", "In HISS v_Si–Cl_i(+2) changes its electronic state on the way to the valence band, probably as its remaining electron hops to the carrier's atom. Its curve is extended from before that change.", "In r²SCAN the level lies outside the gap, so one of the two charges would give up its carrier to a band."]}, "run_times": ["HSE06 relaxation and search for lower electronic states in our DFT code, 2 runs (216 atoms): 43 to 45 s each on one H100.", "HSE06 relaxation and search for lower electronic states in our DFT code (216 atoms): 58 s on one H200.", "HSE06 in our DFT code: both charges' relaxations, the points of both curves, and the searches for lower electronic states (216 atoms): 486 s on one H200.", "HSE06 relaxation of the perfect supercell, and band edges in the primitive cell, in our DFT code (216 atoms): 16 s on one H200.", "HSE06 electron–phonon couplings with the band edges in our DFT code (216 atoms): 426 s on one H200.", "DD-r²SCAN in our DFT code: both charges' relaxations, the points of both curves, and the searches for lower electronic states (216 atoms): 633 s on one H200.", "DD-r²SCAN relaxation of the perfect supercell, and band edges in the primitive cell, in our DFT code (216 atoms): 19 s on one H200.", "HISS in our DFT code: both charges' relaxations, the points of both curves, and the searches for lower electronic states (216 atoms): 466 s on one H200.", "HISS relaxation of the perfect supercell, and band edges in the primitive cell, in our DFT code (216 atoms): 29 s on one H200.", "r²SCAN in our DFT code: both charges' relaxations, the points of both curves, and the searches for lower electronic states (216 atoms): 3,761 s on 32 vCPUs (AMD EPYC).", "r²SCAN relaxation of the perfect supercell, and band edges in the primitive cell, in our DFT code (216 atoms): 34 s on 32 vCPUs (AMD EPYC)."]}